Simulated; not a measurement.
{"formula": "TaMnGe", "space_group": "P-62m", "property": "relaxed structure and formation energy", "method": {"name": "r²SCAN", "program": "dft", "known_error": "On magnetic metals in our tests, it missed measured formation enthalpies by 0.08 eV per atom and volumes by 2% on average."}, "notes": ["A learned potential took the relaxation's first steps, and DFT finished it. No distortion of lower symmetry was looked for, except any that an order of spins or orbitals brings, so the crystal may be unstable against one.", "The values with spin–orbit coupling rest on a further run, with no atom moved and the spins started along c. All the others leave it out.", "The hull is built from a list of measured and predicted phases of these elements, in the same method. Most of those were relaxed by a learned potential and then loosely by DFT, which in a few left the potential's cell as it was.", "In our tests the cohesive energies of 22 transition metals missed by 0.4 eV per atom on average, and a compound carries its elements' errors in proportion.", "The states at the Fermi level are averaged over about 0.1 eV.", "A label such as Ge1 counts that element's sites, in the structure's order.", "The formation energy is relative to bcc Ta, antiferromagnetic δ-Mn (lower in r²SCAN than its usual form) and diamond Ge.", "The relaxed crystal is itself among the listed phases, one from the Materials Project.", "A non-collinear magnetic order, of which none was calculated, may be lower.", "r²SCAN can give a metal moments that are too large, or that the real one lacks, and can choose the wrong order.", "r²SCAN's large moments on Mn made several metals' volumes over 5% too large in our tests."], "caution": "Some of these results are doubtful; see the notes after them.", "values": {"formation_energy_eV_per_atom": -0.337, "energy_above_hull_meV_per_atom": 0, "cohesive_energy_eV_per_atom": 5.36, "band_gap_eV": 0.0, "states_at_fermi_level_per_eV_per_atom": 0.4, "unenhanced_sommerfeld_coefficient_mJ_per_K2_per_mol_of_atoms": 0.95, "density_g_per_cm3": 11.4, "volume_Å3_per_atom": 14.98, "magnetic_order": "ferrimagnetic", "kind_of_order_is_decided_in_this_method": false, "net_moment_μB_per_formula_unit": 0.81, "formation_energy_with_spin_orbit_eV_per_atom": -0.336, "band_gap_with_spin_orbit_eV": 0.0, "states_at_fermi_level_with_spin_orbit_per_eV_per_atom": 0.42, "dimensions_of_bonding": 3, "is_polar": false, "nearest_neighbours_Å": {"Mn–Ge": 2.45, "Ta–Ge": 2.68}, "neighbours": {"Ta": "5 Ge (4 at 2.68 and 1 at 2.72 Å), 6 Mn (2 at 2.84 and 4 at 2.97 Å) and 4 Ta at 3.45 Å", "Mn": "4 Ge (2 at 2.45 and 2 at 2.51 Å), 6 Ta (2 at 2.84 and 4 at 2.97 Å) and 2 Mn at 2.89 Å", "Ge1": "6 Mn at 2.45 Å and 3 Ta at 2.72 Å", "Ge2": "3 Mn at 2.51 Å and 6 Ta at 2.68 Å"}, "shortest_distances_of_other_pairs_Å": {"Ge–Ge": 3.58}, "lowest_mixture_of_other_formulas": [{"formula": "Ta5Ge3", "space_group": "I4/mcm", "share_of_atoms": 0.533, "formation_energy_eV_per_atom": -0.418, "structure_is_from": "our own calculations"}, {"formula": "Mn5Ge2", "space_group": "Ibam", "share_of_atoms": 0.467, "formation_energy_eV_per_atom": -0.169, "structure_is_from": "the Materials Project"}], "energy_above_that_mixture_meV_per_atom": -35}, "structure": {"cell": {"a": 6.597, "c": 3.576}, "sites": [["Ta", "3f", 0.4117, 0, 0], ["Mn", "3g", 0.7469, 0, 0.5], ["Ge", "1a", 0, 0, 0], ["Ge", "2d", "1/3", "2/3", 0.5]], "relaxed_in": "r²SCAN", "before_relaxation": {"source": "a calculated one from the Materials Project", "space_group": "P-62m", "cell": {"a": 6.563, "c": 3.672}, "sites": [["Ta", "3f", 0.4163, 0, 0], ["Mn", "3g", 0.7508, 0, 0.5], ["Ge", "1a", 0, 0, 0], ["Ge", "2d", "1/3", "2/3", 0.5]]}}, "notes_on_the_results": {"notes": ["Another structure of this formula, one built by analogy with a form of TaFeGe, in space group Pnma, lies 1 meV per atom below the crystal, which counts as a tie, and its volume is about 2% smaller.", "The magnetic order is undecided, since most of the net moment is that of Mn spins, alone or in chains or layers, on which the other spins' couplings largely cancel, and no order was obtained that differs only in that these alternate.", "In its magnetic order, a distortion shifts atoms by up to 0.02 Å, which is averaged out in the structure that is given."]}, "run_times": {"relaxation_and_ground_state": ["r²SCAN single point, 6 runs (9 atoms, spin-polarised): from 14 s (112 k-points) to 97 s (896 k-points) on 4 vCPUs (AMD EPYC), summing to 5.5 min.", "r²SCAN single point, 9 runs (spin-polarised): from 12 s (18 atoms, 6×6×6 k-mesh, light settings) to 3.5 min (18 atoms, 448 k-points) on 16 vCPUs, summing to 7.6 min.", "r²SCAN relaxation, 4 runs (spin-polarised, 6 steps): from 72 s (9 atoms, 396 k-points) to 1.7 min (9 atoms, 360 k-points) on 16 vCPUs (AMD EPYC), summing to 6.1 min.", "r²SCAN single point with band energies (9 atoms, 896 k-points, bands at 266 k-points, spin-polarised): 80 s on 16 vCPUs (AMD EPYC).", "r²SCAN single point with density of states (9 atoms, 150 k-points, 1,200-point k-mesh for the density of states, spin-polarised): 31 s on 16 vCPUs (AMD EPYC).", "r²SCAN+SOC single point with density of states (9 atoms, 150 k-points, 1,200-point k-mesh for the density of states): 2.0 min on 16 vCPUs (AMD EPYC).", "Together these used 5.0 vCPU-hours."]}}